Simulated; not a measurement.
{"formula": "C6H10S", "space_group": "C2/c", "property": "Bader charges", "method": {"name": "r²SCAN+rVV10, with Bader's analysis of the density", "program": "our DFT code", "known_error": "In our tests on over 100 crystals, our DFT code's and VASP's mean charges of an element differed by 0.01 e in the median, and by about 0.3 e at most, in perchlorates, where our DFT code's match a calculation with all the electrons."}, "notes": ["A Bader charge is not an oxidation state: in a salt it's usually smaller, and in an alloy it also counts how the atoms share the space.", "Our own script averages the atoms' charges, and gives any maximum of the density on a bond between two like atoms of a non-metal or metalloid to those atoms.", "The remaining notes are on the crystal's structure and ground state.", "In a crystal of molecules, the gap in r²SCAN+rVV10 was typically 35 to 45% narrower than by G₀W₀ in our tests."], "values": {"mean_charges_e": {"C": -0.08, "H": 0.05, "S": -0.03}, "mean_basin_volumes_Å3": {"C": 11.1, "H": 6.9, "S": 25.4}}, "structure": {"cell": {"a": 11.016, "b": 10.119, "c": 5.909, "beta": 102.84}, "sites": [["C", "8f", 0.0639, 0.2184, 0.0701], ["C", "8f", 0.1746, 0.2883, 0.2074], ["C", "8f", 0.1794, 0.4175, 0.2511], ["H", "8f", 0.0094, 0.2872, 0.5115], ["H", "8f", 0.0881, 0.1556, 0.9361], ["H", "8f", 0.1009, 0.4815, 0.1815], ["H", "8f", 0.2541, 0.2261, 0.2808], ["H", "8f", 0.238, 0.037, 0.6438], ["S", "4e", 0, 0.1026, 0.25]], "relaxed_in": "r²SCAN+rVV10", "starting_structure": "a measured one from the Crystallography Open Database"}, "ground_state": {"method": "r²SCAN+rVV10", "program": "our DFT code", "energy_above_hull_meV_per_atom": 170, "magnetic_order": "none"}, "notes_on_the_results": {"notes": ["The remaining notes are on the crystal's structure and ground state.", "Its volume ends 7% smaller than in the measured structure from which it began. The calculation leaves out thermal and zero-point expansion."]}, "run_times": {"this_property": ["Our DFT code, r²SCAN+rVV10 single point with Bader charges (34 atoms, 147 k-points): 12 s on 16 vCPUs (AMD EPYC)."]}}